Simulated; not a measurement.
{"formula": "Sr3MgSb2O9", "space_group": "P-3m1", "property": "Seebeck coefficient against doping and temperature", "of": {"carriers": "electrons"}, "method": {"name": "Boltzmann equation at a constant relaxation time, on HSE06's bands with spin–orbit coupling, as our own script fitted them to its levels and r²SCAN's", "program": "The DFT code and BoltzTraP2 26.3.1", "known_error": "In our only tests with gaps over 1 eV in r²SCAN, on three oxides and TiCoSb, whose gaps reach 2.2 eV, it fell short of all 14 measured coefficients, typically by a third."}, "notes": ["BoltzTraP2 interpolated the bands from 181 k-points that symmetry leaves distinct, and misses further points near the edges by about 1 meV.", "Each mass is that of one parabolic band with as many electrons and the same conductivity or Seebeck coefficient.", "The values without an axis are for grains of all orientations side by side.", "While one sign of carrier conducts, the coefficient depends on how the relaxation time changes with energy, and not on its length. The second set of values has scattering in proportion to the density of states, which in doped crystals missed measurements by more, nearly always falling short, and sometimes had the wrong sign.", "The highest power factor is sought among the dopings of 10¹⁷ to 10²¹ per cm³ that give the coefficient the carriers' own sign, and leave the Fermi level within 0.5 eV of the gap.", "Doping only moves the Fermi level in the static crystal's bands, which is crude at 10²¹ per cm³. Phonon drag and polarons are left out, and whether the crystal can be so doped or so heated isn't calculated.", "The remaining notes are on the crystal's structure and ground state.", "The gap in r²SCAN is typically 20 to 30% too narrow, by our tests."], "caution": "Some of these results are doubtful; see the notes after them.", "values": {"net_doping_per_cm3": [1e+18, 1e+19, 1e+20, 1e+21], "seebeck_coefficient_microvolt_per_K": {"300 K": [-339, -156, -43, null], "600 K": [-429, -236, -83, null], "900 K": [-483, -288, -118, null]}, "seebeck_coefficient_with_scattering_by_density_of_states_microvolt_per_K": {"300 K": [-290, -117, -24, null], "600 K": [-379, -190, -50, null], "900 K": [-431, -237, -76, null]}, "seebeck_coefficient_by_axis_microvolt_per_K": {"a": {"300 K": [-339, -157, -44, null], "600 K": [-430, -238, -85, null], "900 K": [-485, -290, -120, null]}, "c": {"300 K": [-337, -154, -41, null], "600 K": [-425, -233, -79, null], "900 K": [-477, -282, -111, null]}}, "conductivity_over_relaxation_time_1e18_per_ohm_m_s": {"300 K": [0.093, 0.92, 8.4, null], "600 K": [0.09, 0.9, 8.3, null], "900 K": [0.087, 0.87, 8.1, null]}, "conductivity_over_relaxation_time_by_axis_1e18_per_ohm_m_s": {"a": {"300 K": [0.1, 1.0, 9.4, null], "600 K": [0.099, 0.99, 9.3, null], "900 K": [0.097, 0.96, 9.2, null]}, "c": {"300 K": [0.076, 0.74, 6.5, null], "600 K": [0.072, 0.71, 6.3, null], "900 K": [0.068, 0.67, 6.1, null]}}, "fermi_level_above_the_conduction_band_bottom_eV": {"300 K": [-0.03, 0.04, 0.25, null], "600 K": [-0.13, 0.01, 0.24, null], "900 K": [-0.24, -0.05, 0.22, null]}, "conductivity_mass_in_electron_masses": {"300 K": [0.3, 0.31, 0.33, null], "600 K": [0.31, 0.31, 0.34, null], "900 K": [0.32, 0.33, 0.35, null]}, "seebeck_mass_in_electron_masses": {"300 K": [0.3, 0.3, 0.31, null], "600 K": [0.3, 0.3, 0.31, null], "900 K": [0.31, 0.31, 0.32, null]}, "highest_power_factor_over_relaxation_time_1e10_W_per_m_K2_s": {"300 K": 2.3, "600 K": 6.3, "900 K": 11}, "doping_at_that_power_factor_per_cm3": {"300 K": 1e+19, "600 K": 4e+19, "900 K": 8e+19}, "seebeck_coefficient_at_that_power_factor_microvolt_per_K": {"300 K": -130, "600 K": -135, "900 K": -134}, "gap_of_these_bands_eV": 2.99}, "structure": {"cell": {"a": 5.638, "c": 6.935}, "sites": [["Sr", "1a", 0, 0, 0], ["Sr", "2d", "1/3", "2/3", 0.3481], ["Mg", "1b", 0, 0, 0.5], ["Sb", "2d", "1/3", "2/3", 0.8264], ["O", "3e", 0.5, 0, 0], ["O", "6i", 0.1687, 0.8313, 0.674]], "relaxed_in": "r²SCAN", "starting_structure": "a calculated one from the Alexandria database"}, "ground_state": {"method": "r²SCAN", "program": "dft", "energy_above_hull_meV_per_atom": 0, "magnetic_order": "none"}, "notes_on_the_results": {"notes": ["The bands are r²SCAN's, corrected by a fit to HSE06's own levels at 37 k-points. Near the edges the fit misses a point that is left out of it by about 2 meV, on average.", "The bands have a gap of 2.99 eV, against a gap of 2.04 eV in r²SCAN with spin–orbit coupling.", "Within 0.3 eV of their bottom, the conduction bands have minima at Γ (one valley).", "A null Seebeck coefficient at one doping is where the Fermi level would lie over 0.5 eV beyond the gap, which wasn't calculated."]}, "run_times": {"this_property": ["r²SCAN+SOC single point with band energies, 6 runs (15 atoms, 4×4×4 k-mesh): from 10 s (bands at 6 k-points) to 28 s (bands at 79 k-points) on 16 vCPUs (AMD EPYC), summing to 1.7 min.", "Gaussian-process model of a hybrid's correction to the bands, 3 runs: 2 s each on 4 vCPUs (AMD EPYC), summing to 6 s.", "HSE06+SOC single point with band energies, 2 runs (15 atoms, 18 k-points, light settings): 81 s (bands at 13 k-points) and 2.0 min (bands at 18 k-points) on 16 vCPUs (AMD EPYC).", "BoltzTraP2, band interpolation and Boltzmann transport (15 atoms, 10 bands, 181 irreducible k-points): 5 s on 4 vCPUs (AMD EPYC).", "BoltzTraP2, band interpolation and search for valleys (15 atoms, 10 bands, 181 irreducible k-points): 4 s on 4 vCPUs (AMD EPYC).", "Together these used 82 vCPU-minutes."]}}